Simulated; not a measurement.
{"formula": "Ti3Co2Pd2As4", "space_group": "Pm", "property": "orbital make-up of the electronic states", "method": {"name": "r²SCAN, with Löwdin's projections of the states", "program": "our DFT code", "known_error": "In our tests on 61 crystals, our DFT code and VASP agreed within 0.05 eV on a centre and 1 point on a share nine times in ten, but another choice of orbitals often changes a share by 10 to 60% of itself, and typically moves a centre by 0.1 eV, or by 0.3 for an early metal's d and 0.7 for a metal's p."}, "notes": ["Our DFT code projects the states on free atoms' orbitals, made orthogonal by Löwdin's method, and our own script averages over energy, so counts and shares are approximate.", "A shell's centre is the mean energy of the middle 80% of its filled states, over all its element's atoms, and its marks are the means around their 10% and 90% points. Its count includes its share of the bonds, so a formally empty shell has one too.", "Energies are from the Fermi level, and states are counted down to −12 eV, or −17 for Ti 3d, As 4s and As 4p. A shell may have gaps between its marks, so its centre is a mean and needn't be a level. Weight in a distant band can pull a mark far out, and the centre too.", "Densities of states are of both spins, and are converged to about 5%, except beside narrow peaks and in dips. Those at the Fermi level are averaged over about 0.1 eV, so beside a steep edge they take in its tail.", "The rest of the states lies in shells that aren't named, such as most elements' outer s, or in no orbital, as between the atoms. Most metals' empty p shells aren't projected on, so their neighbours' counts and shares take in part of that weight.", "The remaining notes are on the crystal's structure and ground state.", "r²SCAN puts the magnetic metals Cr, Fe and Co too low in energy beside many of their compounds, so one that has been made can seem unstable, most of all where that element is among its competing phases.", "r²SCAN can give a metal moments that are too large, or that the real one lacks, and can choose the wrong order."], "caution": "The crystal's structure or ground state is in some doubt; see the notes after the results.", "values": {"filled_shells": {"Ti 3d": {"electrons_per_atom": 2.9, "centre_eV": -2.14, "lower_mark_eV": -6.0, "upper_mark_eV": -0.4}, "Co 3d": {"electrons_per_atom": 7.9, "centre_eV": -2.05, "lower_mark_eV": -4.3, "upper_mark_eV": -0.7}, "Pd 4d": {"electrons_per_atom": 9.2, "centre_eV": -3.7, "lower_mark_eV": -5.6, "upper_mark_eV": -1.7}, "As 4s": {"electrons_per_atom": 1.6, "centre_eV": -12.14, "lower_mark_eV": -12.9, "upper_mark_eV": -7.9}, "As 4p": {"electrons_per_atom": 3.8, "centre_eV": -4.29, "lower_mark_eV": -6.3, "upper_mark_eV": -1.3}}, "states_at_the_fermi_level_per_eV_per_atom": 0.57, "mean_states_per_eV_per_atom_in_ranges_from_the_fermi_level": {"−1.5 to 0 eV": 0.79, "−0.3 to 0 eV": 0.49, "0 to 0.3 eV": 0.44, "0 to 1.5 eV": 0.75}, "shares_at_the_fermi_level_percent": {"Ti 3d": 42, "Co 3d": 35, "As 4p": 11, "Pd 4d": 6, "As 4s": 1, "the rest": 4}, "states_at_the_fermi_level_per_eV_per_atom_of_its_element": {"Ti 3d": 0.88, "Co 3d": 1.1, "Pd 4d": 0.19, "As 4s": 0.011, "As 4p": 0.17}}, "structure": {"cell": {"a": 6.287, "b": 3.773, "c": 7.191, "beta": 91.36}, "sites": [["Ti", "1a", 0, 0, 0], ["Ti", "1a", 0.4928, 0, 0.8713], ["Ti", "1b", 0.5562, 0.5, 0.4798], ["Co", "1a", 0.4028, 0, 0.2316], ["Co", "1b", 0.6527, 0.5, 0.1202], ["Pd", "1a", 0.8827, 0, 0.6108], ["Pd", "1b", 0.1869, 0.5, 0.746], ["As", "1a", 0.2815, 0, 0.5336], ["As", "1a", 0.7726, 0, 0.2846], ["As", "1b", 0.2736, 0.5, 0.0926], ["As", "1b", 0.7704, 0.5, 0.8169]], "relaxed_in": "r²SCAN", "starting_structure": "a calculated one from the Open Quantum Materials Database"}, "ground_state": {"method": "r²SCAN", "program": "our DFT code", "energy_above_hull_meV_per_atom": 82, "magnetic_order": "ferromagnetic", "kind_of_order_is_decided_in_this_method": false}, "notes_on_the_results": {"notes": ["Within 1.5 eV of the Fermi level the density of states, per eV and atom and averaged over about 0.1 eV, is highest (1.04) at the upper end of that range. Within 1.5 eV of the Fermi level it is lowest (0.35) at +0.20 eV.", "The remaining notes are on the crystal's structure and ground state.", "The magnetic order is undecided, since the lowest states are too close to rank with confidence."]}, "run_times": {"this_property": ["Our DFT code, r²SCAN single point with density of states (11 atoms, 300 k-points, 1,683-point k-mesh for the density of states, spin-polarised): 3.6 min on 16 vCPUs (AMD EPYC)."]}}